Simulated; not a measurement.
{"formula": "MgCoCl4", "space_group": "P2/m", "property": "altermagnetism and spin splitting", "method": {"name": "r²SCAN+U+rVV10 (U = 2.3 eV on Co)", "program": "dft", "known_error": "Its classing of a given order agreed with a second analysis for all 137 antiferromagnets in our tests, so it is as sure as the calculated order and structure."}, "notes": ["The remaining notes are on the crystal's structure and ground state.", "In our tests on five chlorides and bromides, the gap in r²SCAN with a U was up to 1.5 eV too narrow.", "r²SCAN+U+rVV10 can choose the wrong magnetic order, or give one to a crystal that really has none."], "structure": {"cell": {"a": 6.207, "b": 3.588, "c": 5.776, "beta": 89.94}, "sites": [["Mg", "1a", 0, 0, 0], ["Co", "1e", 0.5, 0.5, 0], ["Cl", "2m", 0.3373, 0, 0.232], ["Cl", "2n", 0.1702, 0.5, 0.764]], "relaxed_in": "r²SCAN+U+rVV10 (U = 2.3 eV on Co)", "starting_structure": "a calculated one from the Alexandria database"}, "values": {"is_altermagnet": false, "largest_spin_moment_within_a_sphere_μB": 2.68}, "ground_state": {"method": "r²SCAN+U+rVV10", "program": "dft", "energy_above_hull_meV_per_atom": 3, "magnetic_order": "antiferromagnetic"}, "notes_on_the_results": {"notes": ["In the calculated order, spins are parallel out to 5.78 Å, and opposed in all of the Co–Co pairs at 6.21 Å and in none at 6.80 Å. The real crystal's pattern can be another.", "It isn't an altermagnet, since a translation takes one spin's atoms to the other's, which makes the two spins' bands the same at every k-point. None of the orders that were searched is one."]}}